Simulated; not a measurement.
{"material": "amorphous Ni₄₈B₂₉P₂₃", "nominal_atomic_percent": {"B": 29.0, "Ni": 48.0, "P": 23.0}, "how_its_cells_were_made": "The learned potential PET-MAD-S 1.6 cooled 6 melts of about 100 atoms (starting temperature 1900 to 2100 K) at 54 to 58 K/ps, with its pressure corrected to DFT's, to 45% of their starting temperature, and then to 300 K in a few ps. VASP, in r²SCAN at one k-point, without spin, then relaxed each glass's atoms and volume at 0 K. So fast a quench leaves more disorder than a real glass has, and the composition may really crystallise or unmix.", "cell": "Number 4 of 6. One cell's values scatter about the glass's.", "atoms_in_the_cell": {"B": 29, "Ni": 48, "P": 23}, "structure": {"method": "A learned potential's quench, relaxed in r²SCAN by VASP.", "cubic_cell_side_angstrom": 10.178, "positions_angstrom": {"B": [[7.93, 3.74, 9.16], [3.58, 10.12, 0.19], [9.06, 3.29, 0.44], [8.19, 3.55, 1.87], [7.34, 0.17, 1.52], [6.9, 3.96, 2.98], [9.25, 7.05, 2.87], [9.52, 1.81, 9.83], [7.01, 8.29, 8.17], [8.03, 7.93, 6.8], [8.74, 8.47, 3.78], [9.76, 8.82, 6.75], [3.15, 8.46, 0.63], [1.25, 2.98, 5.66], [1.19, 8.06, 6.67], [7.25, 5.4, 8.93], [2.48, 6.93, 0.73], [9.01, 8.0, 5.38], [9.79, 0.33, 7.07], [0.69, 1.52, 6.42], [1.09, 2.9, 7.38], [6.32, 8.81, 0.84], [7.7, 6.62, 7.86], [2.75, 0.89, 9.16], [0.87, 9.39, 7.77], [5.13, 1.27, 3.48], [2.2, 5.33, 1.46], [9.39, 6.87, 1.2], [4.64, 9.07, 1.14]], "Ni": [[2.85, 8.8, 7.5], [6.57, 2.7, 4.66], [3.25, 1.95, 0.75], [8.62, 4.68, 7.56], [1.01, 6.71, 2.31], [8.87, 3.04, 3.71], [6.07, 5.3, 7.09], [8.52, 2.06, 7.92], [0.69, 7.0, 10.03], [9.78, 6.72, 6.74], [5.54, 0.58, 0.42], [4.18, 4.78, 1.01], [2.71, 2.84, 8.62], [7.63, 9.66, 9.72], [7.87, 5.58, 2.02], [9.06, 5.28, 10.04], [7.39, 7.24, 9.93], [9.13, 1.6, 1.7], [0.26, 3.54, 9.08], [1.79, 9.35, 9.59], [7.0, 8.43, 4.99], [4.54, 7.22, 6.27], [4.8, 3.31, 2.96], [1.69, 5.84, 4.56], [2.19, 10.08, 1.77], [5.54, 5.75, 3.08], [2.55, 8.2, 5.14], [8.1, 0.14, 3.46], [0.78, 1.16, 8.5], [0.16, 9.49, 4.84], [8.03, 8.39, 1.88], [0.23, 4.18, 1.85], [2.57, 5.47, 9.44], [8.9, 1.29, 5.55], [4.8, 7.35, 10.17], [4.8, 1.33, 5.48], [4.41, 0.53, 7.99], [7.41, 2.08, 10.13], [5.84, 4.07, 9.32], [1.81, 1.24, 4.71], [6.68, 1.95, 2.31], [5.86, 9.62, 2.77], [2.97, 3.55, 4.6], [3.48, 7.65, 2.51], [7.7, 4.95, 4.58], [7.8, 9.89, 7.14], [3.69, 9.97, 3.83], [2.18, 6.31, 7.05]], "P": [[1.51, 8.62, 3.28], [9.58, 6.15, 4.54], [3.15, 0.09, 5.98], [1.93, 3.65, 0.49], [5.29, 2.78, 0.82], [4.87, 8.02, 4.17], [10.04, 1.16, 3.63], [4.76, 2.73, 7.86], [6.56, 0.93, 8.47], [4.28, 6.17, 8.21], [6.2, 6.39, 5.13], [0.63, 3.98, 4.13], [0.48, 5.64, 8.37], [8.2, 3.3, 5.97], [0.33, 0.32, 0.61], [3.41, 5.23, 3.13], [4.95, 3.58, 5.88], [6.15, 5.71, 0.69], [2.5, 4.15, 6.7], [6.79, 0.48, 5.25], [9.49, 8.61, 0.03], [5.03, 8.34, 8.14], [3.15, 1.75, 2.97]]}}, "density": {"method": "The volume that VASP's r²SCAN gave after the learned potential's quench.", "known_error": "Against 31 measured amorphous metals it was 3% high on average, and its root-mean-square error in a change was 9%.", "g_per_cm3": 6.05}, "resistivity": {"method": "Calculated by the Kubo–Greenwood formula, in r²SCAN without spin, by our plane-wave PAW DFT code, at 500 eV on a shifted 3×3×3 mesh. The formula's delta function is broadened to a half-width of 0.1 eV at 1/e of its height. The conductivity is averaged over the axes. The structure is VASP's relaxed one, with no thermal motion, so the temperature enters only by the Fermi function. Spin–orbit coupling, localisation beyond the cell, and a real sample's impurities, voids and surfaces are left out.", "known_error": "Our check covered only alloys that are at least half metal, which this isn't. One paper's six films of Ta, W or Mo, with over half Si and N, came out at 0.4 to 1.1 of their measured values.", "at_300_k_microohm_cm": 202.0, "at_other_broadenings_microohm_cm": {"0.05 eV": 222.0, "0.2 eV": 187.0, "0.4 eV": 186.0}}, "density_of_states": {"method": "Our sums over the same levels, in r²SCAN without spin, by our plane-wave PAW DFT code, each broadened by exp(−x²/s²) with s = 0.15 eV, and counting both spins.", "known_error": "It wasn't checked against measurements. A measured Sommerfeld coefficient is larger than the bare one, by the electrons' coupling to vibrations and spins.", "at_the_fermi_level_per_ev_and_atom": 0.38}, "run_times": ["r²SCAN ground state and Kubo–Greenwood sums in our DFT code (100 atoms): 130 s on 16 vCPUs (AMD EPYC)."]}